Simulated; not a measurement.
{"formula": "Rb2Sn2SeS2", "space_group": "C2/m", "property": "effective masses", "method": {"name": "r²SCAN+rVV10 without spin–orbit coupling or phonons, as the bare bands' conductivity masses, averaged over each edge's carriers at 300 K", "program": "The DFT code and BoltzTraP2 26.3.1", "known_error": "In our tests against HSE06 with spin–orbit coupling, r²SCAN's mean masses were 8% off for the electrons of 12 semiconductors and 13% off for the holes of nine, which were mostly too light."}, "notes": ["A carrier's mass is the harmonic mean over directions.", "The distance to the next band is the least at one k-point, among the states within 0.1 eV of the edge.", "Coordinates of k are in the reciprocal axes of the conventional cell."], "caution": "The crystal's structure or ground state is in some doubt; see the notes after the results.", "values": {"electron_mass_mₑ": 1.0, "electron_masses_by_direction_mₑ": {"at 4° from a": 0.67, "along b": 0.96, "at 4° from the normal to the ab plane": 2.4}, "electron_density_of_states_mass_mₑ": 1.7, "effective_density_of_conduction_states_at_300_K_per_cm3": 5.5e+19, "conduction_bottom_at": "zone-boundary point k = (0.5, 0.5, −0.5)", "distance_to_the_next_conduction_band_eV": 1.42, "hole_mass_mₑ": 0.63, "hole_masses_by_direction_mₑ": {"along b": 0.42, "at 2° from [10−1]": 0.67, "at 18° from [101]": 1.1}, "hole_density_of_states_mass_mₑ": 1.1, "effective_density_of_valence_states_at_300_K_per_cm3": 2.7e+19, "valence_top_at": "near k = (0, 0.08, 0)", "distance_to_the_next_valence_band_eV": 0.71}, "structure": {"cell": {"a": 13.195, "b": 3.974, "c": 9.621, "beta": 121.62}, "sites": [["Rb", "4i", 0.4413, 0, 0.6679], ["Sn", "4i", 0.2351, 0, 0.127], ["Se", "2a", 0, 0, 0], ["S", "4i", 0.189, 0, 0.6648]], "relaxed_in": "r²SCAN+rVV10", "starting_structure": "a calculated one from the Alexandria database"}, "ground_state": {"method": "r²SCAN+rVV10", "program": "dft", "energy_above_hull_meV_per_atom": 52, "magnetic_order": "none"}, "notes_on_the_results": {"notes": ["The remaining notes are on the crystal's structure and ground state.", "At its size, the gap in r²SCAN+rVV10 is typically 20 to 40% too narrow, by our tests, and can be under half the real one."]}, "run_times": {"this_property": ["r²SCAN+rVV10 single point with band energies, 6 runs (7 atoms, 108 k-points): from 9 s (bands at 277 k-points) to 14 s (bands at 320 k-points) on 16 vCPUs (Intel Xeon), summing to 65 s.", "r²SCAN+rVV10 single point with band energies (7 atoms, 108 k-points, bands at 1 k-point): 10 s on 4 vCPUs (Intel Xeon).", "BoltzTraP2, band interpolation and Boltzmann transport (7 atoms, 2 bands, 644 irreducible k-points): 25 s on 4 vCPUs (AMD EPYC).", "Together these used 20 vCPU-minutes."]}}